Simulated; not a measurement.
{"title": "On β-ZrF₄(100), BCl₃ hands one Cl to one Zr atom that has 2 already, and leaves with one of the surface's halogen atoms", "sort": "barrier of a ligand exchange", "process": "A model of a step in thermal atomic layer etching. Materials and reagents are varied systematically, so this pair needn't be a known or workable etch.", "equation": "F* + BCl₃ → Cl* + BFCl₂", "notation": "A star marks what is bound to the surface. Each gas is the one written molecule, though some would condense or form dimers, as those of Al and Ga do strongly.", "surface": "β-ZrF₄(100). The reacting atom is one of the top Zr atoms, chosen for its low coordination. Before any exchange it has 6 F as neighbours, of which 1 F is terminal. Only paths that hand the ligand to that atom were searched. It already carries 2 Cl in place of as many of the surface's F, in the lowest form that a search with the potential and DFT's relaxations found. That state may be metastable, since the learned potential met a form 0.31 eV below its own lowest, in which a ligand was no longer bonded to the reacting atom, and which DFT didn't calculate.", "series": [{"series": "On fluorides and fluorinated surfaces, BCl₃ hands one Cl to a metal atom that has 2 already, and leaves with one of the surface's halogen atoms", "what_changes": "the surface", "here": "β-ZrF₄(100)"}, {"series": "On β-ZrF₄(100), a reagent hands one Cl to one Zr atom that has 2 already, and leaves with one of the surface's halogen atoms", "what_changes": "the reagent", "here": "BCl₃"}, {"series": "On β-ZrF₄(100), BCl₃ hands one Cl after another to one Zr atom", "what_changes": "the number that the atom has already", "here": 2}], "method": {"slab": "The slab was cut from the crystal, at r²SCAN+rVV10's lattice, as a stoichiometric and nonpolar one whose ending the learned potential PET-MAD chose. Both its sides were relaxed in r²SCAN+rVV10 before its lowest atoms were held. For this record DFT relaxed all but the 54 held atoms of the slab's 160 (Zr₃₂Cl₂F₁₂₆), in a periodic cell of 12.59 by 12.59 Å at 75° (1.54 nm²) that is 30 Å high.", "dft": "Plane-wave PAW DFT, with a cutoff of 570 eV (around which the plane waves fade out), the Γ point alone, Gaussian smearing of 0.02 eV and a dipole correction. Each gas is one molecule in a box, at the same cutoff. Structures were converged on r²SCAN+rVV10's own forces, to 0.03 eV/Å unless a doubt says otherwise, by our optimiser, in which a learned potential only chooses the next point. Each energy is then a single point with a search for lower electronic states, magnetic ones included. The values in HSE06-D3(BJ), rev-vdW-DF2, RPBE and ωB97M-V are such single points on r²SCAN+rVV10's structures, and not those methods' own minima or saddles. RPBE has no dispersion term, so can put a state that dispersion binds, as it does a large adsorbed molecule, far too high.", "search": "Paths were searched with the potential PET-MAD (PET-MAD-S 1.6, learned from r²SCAN without spin), with D3(BJ) added. From 48 choices of reacting atoms it relaxed 194 poses with the bonds half made, tried to climb from 32 of them to saddles, and drove the bonds from 20 other starts, and found 21 paths, repeats included. The choices were of these sorts: B goes to a bridging F of the same Zr atom; B goes to a terminal F that isn't bonded to that Zr atom; B goes to a bridging F that isn't bonded to that Zr atom. 3 of the lowest paths were then tried in DFT. The record gives one that runs downhill from the gas if there is one, and otherwise the lowest, preferring those without side reactions. Each saddle has a negative curvature in DFT, and was followed down on both sides. A lower path, or another reaction altogether, may exist. Any barrier between the gas and the path's start wasn't searched for in DFT. Where a path's products lie above its saddle, it was ranked mostly by their energy in the potential.", "zero_point_terms": "They are harmonic, from the vibrations of 7 atoms at and around the reacting bonds, with all the others held.", "warnings": "The optimiser's points go through the program's interface for dynamics, which can warn of a trajectory's energy whenever the search jumps to an unrelated structure. A real change of electronic state at a given structure shows against its single point, and is then listed as a doubt."}, "known_errors": ["This sort missed our check against the temperatures at which chlorosilanes begin to exchange Cl for F on fluoride powders, which tests only an order. Over 14 cases, the path's highest point over the free reagent in r²SCAN+rVV10 put 16 of 22 like pairs (73%) in the measured order, where the mark was 75% and chance gives 50%. No other reagent or sort of surface was tested. Si(CH₃)₄, which doesn't react, lay above SiCl₄ on 5 of the 5 fluorides that have both values, where the mark was 5 of 6. No single step's measured barrier was found.", "A search with twice the effort and another seed led DFT to a highest saddle or a product over 0.1 eV lower in 8 of 28 repeated cases (by up to 1.19 eV), and to another sort of outcome in 3. On bare oxides alone, it found a lower one in 4 of 7. A finer k-mesh changed 14 cases' energies by 0.003 eV on average (0.4% of their mean size), and by at most 0.01.", "Molecules and crystals passed our check of the changes between like cases, against measured or tabulated enthalpies, which include the vibrations that these energies lack. r²SCAN+rVV10's mean errors, with their shares of the enthalpies' mean size, were 0.17 eV (5%) for 19 sublimations of halides, 0.10 eV (9%) for 13 gaseous dimers and adducts, 0.31 eV (33%) for 9 gas reactions that each exchange two to four F for Cl (half of it from InF₃ alone) and 0.33 eV (35%) for 4 reactions that form gaseous acetylacetonates. In the first two groups its values mostly lie above the enthalpies. On r²SCAN+rVV10's structures the four shares were 4, 8, 50 and 52% in HSE06-D3(BJ); 11, 10, 39 and 46% in rev-vdW-DF2; 43, 42, 41 and 53% in RPBE; 4, 5, 35 and 24% in ωB97M-V.", "Energies are electronic ones, extrapolated to no smearing, with no zero-point, thermal or entropy terms and no spin–orbit coupling. They hold for this slab and coverage, and the slab's size wasn't varied for this case.", "No deeper bound state was searched for in this case."], "doubts": ["Some of these results are doubtful; see the notes after them."], "reacting_bonds": {"site_and_mechanism": "B goes to a bridging F of the same Zr atom", "bonds_to_form": ["Cl164–Zr25", "B161–F133"], "bonds_to_break": ["B161–Cl164"], "bonds_free_to_break_or_stay": ["F133–Zr24", "F133–Zr25"]}, "outcome": "Two saddles were found on the path.", "values": [{"quantity": "barrier", "definition": "The energy of saddle 2 less that of the adsorbed complex. It's the path's largest rise from a minimum to a later saddle. The path itself starts 0.17 eV above the latter, and no barrier between those two was calculated.", "eV": {"r²SCAN+rVV10": 0.9, "HSE06-D3(BJ)": 0.9, "rev-vdW-DF2": 0.84, "RPBE": 0.9, "ωB97M-V": 0.95}, "agreement": "The slab's 4 methods with dispersion span 0.11 eV, or 12% of r²SCAN+rVV10's value.", "zero_point_term_to_add_eV": {"r²SCAN+rVV10": 0.0}}, {"quantity": "saddle's energy from the gas", "definition": "The energy of saddle 2 less that of the reactants apart. It's negative where the saddle lies below the gas's level.", "eV": {"r²SCAN+rVV10": 0.37, "HSE06-D3(BJ)": 0.42, "rev-vdW-DF2": 0.49, "RPBE": 1.41, "ωB97M-V": 0.41}, "agreement": "The slab's 4 methods with dispersion agree on the sign, and span 0.12 eV, or 32% of r²SCAN+rVV10's value. RPBE, without dispersion, has the same sign as r²SCAN+rVV10.", "zero_point_term_to_add_eV": {"r²SCAN+rVV10": 0.02}}, {"quantity": "reverse barrier", "definition": "The energy of saddle 1 less that of intermediate 2. It's the largest such rise on the way back from the path's end. Each method takes its own largest such value, among the sound states that it calculated, so in RPBE it's from the path's end to saddle 2.", "eV": {"r²SCAN+rVV10": 0.25, "HSE06-D3(BJ)": 0.2, "rev-vdW-DF2": 0.15, "RPBE": 0.05, "ωB97M-V": 0.24}, "agreement": "The slab's 4 methods with dispersion span 0.10 eV, or 40% of r²SCAN+rVV10's value.", "zero_point_term_to_add_eV": {"r²SCAN+rVV10": -0.04}}, {"quantity": "largest rise", "definition": "Each method's own largest rise from one state to a later one, between the reactants and the products, among the states that it calculated. In r²SCAN+rVV10 it's from the adsorbed complex to saddle 2.", "eV": {"r²SCAN+rVV10": 0.9, "HSE06-D3(BJ)": 0.9, "rev-vdW-DF2": 0.84, "RPBE": 1.41, "ωB97M-V": 0.95}, "agreement": "The slab's 4 methods with dispersion span 0.11 eV, or 12% of r²SCAN+rVV10's value.", "zero_point_term_to_add_eV": {"r²SCAN+rVV10": 0.0}}, {"quantity": "adsorption energy", "definition": "The energy of the adsorbed complex less that of the reactants apart. It's negative where the gas binds, before it reacts. Only places near the reacting sites were searched.", "eV": {"r²SCAN+rVV10": -0.53, "HSE06-D3(BJ)": -0.48, "rev-vdW-DF2": -0.35, "RPBE": 0.51, "ωB97M-V": -0.55}, "agreement": "The slab's 4 methods with dispersion agree on the sign, and span 0.20 eV, or 38% of r²SCAN+rVV10's value. RPBE, without dispersion, has the opposite sign to r²SCAN+rVV10.", "zero_point_term_to_add_eV": {"r²SCAN+rVV10": 0.02}}, {"quantity": "reaction energy, with further reactions"}, {"quantity": "reaction energy before anything leaves", "definition": "The energy of the path's end less that of the reactants apart.", "eV": {"r²SCAN+rVV10": 0.27, "HSE06-D3(BJ)": 0.33, "rev-vdW-DF2": 0.42, "RPBE": 1.36, "ωB97M-V": 0.3}, "agreement": "The slab's 4 methods with dispersion agree on the sign, and span 0.15 eV, or 56% of r²SCAN+rVV10's value. RPBE, without dispersion, has the same sign as r²SCAN+rVV10.", "zero_point_term_to_add_eV": {"r²SCAN+rVV10": 0.03}}, {"quantity": "desorption energy of what leaves, with further reactions"}], "rate_constants": {"about": "log₁₀ of rates in s⁻¹ over one saddle at one site, by harmonic transition-state theory. Each takes its method's energies, and r²SCAN+rVV10's quantum vibrations of the atoms that the zero-point terms cover, with those under 50 cm⁻¹ raised to that. The spread is that of the methods with dispersion. It isn't the whole error, since tunnelling, other paths, anharmonic motion and the other atoms' entropy are left out. None is given where a barrier is too low for the theory, or from a molecule that the method binds by under 3kT. They haven't been checked against measurements, and aren't rates of growth or etching.", "tables": [{"of": "From the gas over saddle 2. It's for a free site and an ideal gas at 1 Torr, and holds while adsorbed molecules mostly desorb again. None is given where they would mostly fill the site.", "rates": [{"celsius": 150, "log10_per_second": {"r²SCAN+rVV10": -4.1, "HSE06-D3(BJ)": -4.7, "rev-vdW-DF2": -5.5, "RPBE": -16.5, "ωB97M-V": -4.6}, "spread_in_decades": 1.4}, {"celsius": 250, "log10_per_second": {"r²SCAN+rVV10": -3.1, "HSE06-D3(BJ)": -3.5, "rev-vdW-DF2": -4.2, "RPBE": -13.1, "ωB97M-V": -3.5}, "spread_in_decades": 1.1}, {"celsius": 350, "log10_per_second": {"r²SCAN+rVV10": -2.4, "HSE06-D3(BJ)": -2.8, "rev-vdW-DF2": -3.3, "RPBE": -10.8, "ωB97M-V": -2.7}, "spread_in_decades": 0.9}]}, {"of": "From the adsorbed complex over saddle 2. The molecule can desorb instead, so this doesn't rank gases by how readily they react.", "rates": [{"celsius": 150, "log10_per_second": {"r²SCAN+rVV10": 1.1, "HSE06-D3(BJ)": 1.1, "rev-vdW-DF2": 1.9, "RPBE": null, "ωB97M-V": 0.5}, "spread_in_decades": 1.4}, {"celsius": 250, "log10_per_second": {"r²SCAN+rVV10": 3.2, "HSE06-D3(BJ)": 3.2, "rev-vdW-DF2": 3.8, "RPBE": null, "ωB97M-V": 2.7}, "spread_in_decades": 1.1}, {"celsius": 350, "log10_per_second": {"r²SCAN+rVV10": 4.6, "HSE06-D3(BJ)": 4.6, "rev-vdW-DF2": 5.1, "RPBE": null, "ωB97M-V": 4.1}, "spread_in_decades": 1.0}]}, {"of": "Backwards from intermediate 2 over saddle 1. The molecule can desorb instead, so this doesn't rank gases by how readily they react.", "rates": [{"celsius": 150, "log10_per_second": {"r²SCAN+rVV10": 10.6, "HSE06-D3(BJ)": null, "rev-vdW-DF2": null, "RPBE": null, "ωB97M-V": 10.7}}, {"celsius": 250, "log10_per_second": {"r²SCAN+rVV10": 11.1, "HSE06-D3(BJ)": null, "rev-vdW-DF2": null, "RPBE": null, "ωB97M-V": null}}, {"celsius": 350, "log10_per_second": {"r²SCAN+rVV10": 11.5, "HSE06-D3(BJ)": null, "rev-vdW-DF2": null, "RPBE": null, "ωB97M-V": null}}]}]}, "notes": ["Where two minima follow each other on the path, the saddle between them wasn't located. They can differ in conformation or in bonding."], "states": {"about": "All of these are r²SCAN+rVV10's, unless a key names another method. An atom's number is its place in the cell, and a bonded neighbour is any atom within about 1.3 times the sum of the covalent radii, which at a saddle can be a mere contact. Energies count from the surface before the step, with any arriving gas far away. An imaginary wavenumber is from DFT's curvature along a direction that the optimiser's model gave, so its size is a lower limit. Stiff vibrations are the harmonic ones above 1300 cm⁻¹, of the atoms around the reacting bonds alone. A slab's gap and edges are those of the whole thin slab at its k-points, surface states and underside included, so they aren't the material's own. Where a molecule has no bound empty level, its LUMO is a state of its box. The dipole is the whole cell's, and is positive where its positive end is on top.", "in_order": [{"state": "the surface before the step", "is": "a minimum", "lengths_Å": {"F133–Zr24": 2.05, "F133–Zr25": 2.18}, "bonded_neighbours_Å": {"Zr24": "F143 1.87, F118 2.04, F133 2.05, F132 2.08, F123 2.11, F117 2.22, Cl160 2.78", "Zr25": "F110 2.08, F119 2.08, F116 2.11, F124 2.14, F133 2.18, Cl159 2.32, Cl160 2.64", "F133": "Zr24 2.05, Zr25 2.18"}, "bader_charges_e": {"Zr24": 2.86, "Zr25": 2.75, "F133": -0.75}, "gap_eV": {"r²SCAN+rVV10": 3.83, "HSE06-D3(BJ)": 4.86}, "band_edges_from_the_vacuum_eV": {"r²SCAN+rVV10": {"highest_filled": -9.08, "lowest_empty": -5.25}, "HSE06-D3(BJ)": {"highest_filled": -9.76, "lowest_empty": -4.9}}, "dipole_e_Å": 0.02}, {"state": "the arriving gas", "is": "a molecule of BCl₃", "lengths_Å": {"B161–Cl164": 1.74}, "bonded_neighbours_Å": {"B161": "Cl162 1.74, Cl163 1.74, Cl164 1.74", "Cl164": "B161 1.74"}, "bader_charges_e": {"B161": 2.12, "Cl164": -0.71}, "homo_lumo_gap_eV": {"r²SCAN+rVV10": 5.6, "HSE06-D3(BJ)": 6.52}}, {"state": "the adsorbed complex", "is": "a minimum off the path, the lowest that was found with the gas whole, which may lie at another site", "energy_eV": -0.53, "lengths_Å": {"B161–Cl164": 1.72, "Cl163–Zr30": 3.51, "Cl163–Zr24": 3.53}, "bonded_neighbours_Å": {"Zr24": "F143 1.88, F118 2.04, F133 2.05, F132 2.09, F123 2.11, F117 2.19, Cl160 2.82", "Zr30": "F146 1.88, F128 2.02, F134 2.02, F117 2.06, F139 2.07, F109 2.08", "B161": "Cl164 1.72, Cl162 1.72, Cl163 1.79", "Cl163": "B161 1.79", "Cl164": "B161 1.72"}, "bader_charges_e": {"Zr24": 2.86, "Zr30": 2.88, "B161": 2.12, "Cl163": -0.71, "Cl164": -0.68, "sum over the atoms from the gas": 0.05}, "gap_eV": {"r²SCAN+rVV10": 3.63, "HSE06-D3(BJ)": 4.66}, "dipole_e_Å": 0.24}, {"state": "the path's start", "is": "a minimum", "energy_eV": -0.36, "lengths_Å": {"Cl164–Zr25": 6.06, "B161–F133": 2.83, "B161–Cl164": 1.72, "F133–Zr24": 1.93, "F133–Zr25": 3.8}, "other_bonds_since_the_reactants": "Zr30–Cl162 formed"}, {"state": "saddle 1", "is": "a saddle", "energy_eV": -0.25, "lengths_Å": {"Cl164–Zr25": 5.4, "B161–F133": 1.99, "B161–Cl164": 1.73, "F133–Zr24": 2.01, "F133–Zr25": 4.16}, "angles_deg": {"B161–Cl164–Zr25": 91, "F133–Zr25–Cl164": 32, "Cl164–B161–F133": 101, "Zr24–F133–B161": 135, "Zr25–F133–B161": 133}, "imaginary_wavenumber_per_cm": 209, "bonded_neighbours_Å": {"Zr24": "F143 1.88, F133 2.01, F123 2.09, F118 2.09, F117 2.10, F132 2.16, Cl160 2.72", "Zr25": "F110 2.02, F119 2.04, F124 2.05, F116 2.15, Cl159 2.32, Cl160 2.45", "F133": "Zr24 2.01", "B161": "Cl164 1.73, Cl163 1.73, Cl162 1.86", "Cl164": "B161 1.73"}, "bader_charges_e": {"Zr24": 2.85, "Zr25": 2.72, "F133": -0.74, "B161": 2.13, "Cl164": -0.69}, "gap_eV": {"r²SCAN+rVV10": 3.46, "HSE06-D3(BJ)": 4.5}, "dipole_e_Å": 0.15, "other_bonds_since_the_reactants": "Zr30–Cl162 formed"}, {"state": "intermediate 1", "is": "a minimum", "energy_eV": -0.42, "lengths_Å": {"Cl164–Zr25": 5.36, "B161–F133": 1.5, "B161–Cl164": 1.77, "F133–Zr24": 2.18, "F133–Zr25": 4.31}, "other_bonds_since_the_reactants": "Zr30–Cl162 formed"}, {"state": "intermediate 2", "is": "a minimum", "energy_eV": -0.5, "lengths_Å": {"Cl164–Zr25": 5.27, "B161–F133": 1.44, "B161–Cl164": 1.76, "F133–Zr24": 2.34, "F133–Zr25": 4.22}, "bonded_neighbours_Å": {"Zr24": "F143 1.89, F117 2.05, F118 2.06, F123 2.08, F132 2.18, F133 2.34, Cl160 2.70, Cl163 2.81", "Zr25": "F110 2.02, F124 2.04, F119 2.04, F116 2.15, Cl159 2.32, Cl160 2.45", "F133": "B161 1.44, Zr24 2.34", "B161": "F133 1.44, Cl164 1.76, Cl163 1.86, Cl162 1.94", "Cl164": "B161 1.76"}, "bader_charges_e": {"Zr24": 2.83, "Zr25": 2.72, "F133": -0.86, "B161": 2.18, "Cl164": -0.7}, "gap_eV": {"r²SCAN+rVV10": 3.51, "HSE06-D3(BJ)": 4.55}, "dipole_e_Å": 0.17, "other_bonds_since_the_reactants": "Zr24–Cl163 and Zr30–Cl162 formed"}, {"state": "saddle 2", "is": "a saddle", "energy_eV": 0.37, "lengths_Å": {"Cl164–Zr25": 2.49, "B161–F133": 1.42, "B161–Cl164": 2.53, "F133–Zr24": 2.22, "F133–Zr25": 4.01}, "angles_deg": {"B161–Cl164–Zr25": 123, "F133–Zr25–Cl164": 47, "Cl164–B161–F133": 92, "Zr24–F133–B161": 143, "Zr25–F133–B161": 97}, "imaginary_wavenumber_per_cm": 118, "bonded_neighbours_Å": {"Zr24": "F143 1.87, F118 2.01, F123 2.07, F132 2.14, F117 2.17, F133 2.22, Cl160 2.57", "Zr25": "F110 2.06, F119 2.06, F124 2.12, F116 2.28, Cl159 2.39, Cl164 2.49, Cl160 2.73", "F133": "B161 1.42, Zr24 2.22", "B161": "F133 1.42, Cl163 1.73, Cl162 1.73", "Cl164": "Zr25 2.49"}, "bader_charges_e": {"Zr24": 2.83, "Zr25": 2.69, "F133": -0.86, "B161": 2.21, "Cl164": -0.59}, "gap_eV": {"r²SCAN+rVV10": 2.87, "HSE06-D3(BJ)": 3.86}, "dipole_e_Å": 0.18}, {"state": "the path's end", "is": "a minimum", "energy_eV": 0.27, "lengths_Å": {"Cl164–Zr25": 2.38, "B161–F133": 1.38, "B161–Cl164": 3.61, "F133–Zr24": 2.33, "F133–Zr25": 4.26}, "bonded_neighbours_Å": {"Zr24": "F143 1.88, F118 2.00, F123 2.09, F132 2.12, F117 2.16, F133 2.33, Cl160 2.50", "Zr25": "F110 2.05, F119 2.06, F124 2.13, F116 2.30, Cl164 2.38, Cl159 2.44, Cl160 2.83", "F133": "B161 1.38, Zr24 2.33", "B161": "F133 1.38, Cl163 1.71, Cl162 1.71", "Cl164": "Zr25 2.38"}, "bader_charges_e": {"Zr24": 2.81, "Zr25": 2.68, "F133": -0.86, "B161": 2.26, "Cl164": -0.59}, "gap_eV": {"r²SCAN+rVV10": 2.73, "HSE06-D3(BJ)": 3.73}, "dipole_e_Å": 0.3}, {"state": "the surface after the step", "is": "a minimum", "lengths_Å": {"Cl164–Zr25": 2.45}, "bonded_neighbours_Å": {"Zr24": "F143 1.88, F123 2.10, F118 2.11, F117 2.17, F132 2.18, Cl160 2.40, Cl164 2.78", "Zr25": "F110 2.02, F119 2.04, F124 2.05, F116 2.14, Cl159 2.32, Cl164 2.45", "Cl164": "Zr25 2.45, Zr24 2.78"}, "bader_charges_e": {"Zr24": 2.76, "Zr25": 2.72, "Cl164": -0.63}, "gap_eV": {"r²SCAN+rVV10": 3.74, "HSE06-D3(BJ)": 4.76}, "band_edges_from_the_vacuum_eV": {"r²SCAN+rVV10": {"highest_filled": -8.97, "lowest_empty": -5.23}, "HSE06-D3(BJ)": {"highest_filled": -9.64, "lowest_empty": -4.87}}, "dipole_e_Å": 0.03, "other_bonds_since_the_reactants": "Zr24–Cl164 formed, and Zr25–Cl160 parted"}, {"state": "the leaving gas", "is": "a molecule of BCl₂F", "lengths_Å": {"B161–F133": 1.31}, "stiff_vibrations_per_cm": [1323], "bonded_neighbours_Å": {"F133": "B161 1.31", "B161": "F133 1.31, Cl162 1.74, Cl163 1.74"}, "bader_charges_e": {"F133": -0.84, "B161": 2.27}, "homo_lumo_gap_eV": {"r²SCAN+rVV10": 6.59, "HSE06-D3(BJ)": 7.53}}]}, "structures": {"about": "Positions in Å of the reacting groups and the atoms that hold them, with the vacuum along +z. The minima and saddles are r²SCAN+rVV10's. The slab is periodic in its plane, so two bonded atoms may be printed a cell apart.", "the path's start": "Zr24 10.73 3.59 17.94; Zr25 12.05 -0.44 17.95; Zr30 7.28 5.77 17.93; F110 14.00 -0.87 18.18; F116 12.73 0.67 16.24; F117 9.13 4.95 18.15; F118 11.42 5.42 17.09; F119 10.16 -0.27 17.19; F123 12.10 3.03 16.47; F124 12.14 -1.87 16.48; F132 9.54 3.23 16.15; F133 9.47 2.28 18.58; F143 11.36 4.37 19.54; Cl159 11.30 -1.69 19.75; Cl160 12.38 1.70 19.09; B161 7.47 2.68 20.56; Cl162 6.52 3.28 19.15; Cl163 8.62 3.69 21.33; Cl164 7.09 1.09 21.07", "saddle 1": "Zr24 10.74 3.68 17.95; Zr25 12.03 -0.47 17.95; Zr30 7.27 5.80 17.91; F110 14.00 -0.83 18.20; F116 12.73 0.68 16.28; F117 9.18 5.07 18.11; F118 11.42 5.41 17.01; F119 10.13 -0.24 17.22; F123 12.11 3.04 16.51; F124 12.12 -1.85 16.45; F132 9.54 3.16 16.23; F133 9.32 2.57 18.82; F143 11.53 4.47 19.46; Cl159 11.26 -1.75 19.72; Cl160 12.14 1.67 19.14; B161 8.03 2.84 20.31; Cl162 6.66 3.45 19.21; Cl163 8.89 4.01 21.26; Cl164 7.80 1.21 20.84", "saddle 2": "Zr24 10.88 3.71 17.90; Zr25 11.94 -0.56 18.03; Zr30 7.28 5.75 17.87; F110 13.92 -1.07 18.29; F116 12.72 0.71 16.31; F117 9.17 5.01 18.19; F118 11.43 5.42 17.00; F119 10.08 -0.27 17.21; F123 11.97 3.15 16.23; F124 12.05 -1.67 16.24; F132 9.41 3.03 16.51; F133 9.55 2.45 19.17; F143 11.44 4.57 19.47; Cl159 11.48 -2.77 18.83; Cl160 12.58 2.00 18.78; B161 9.33 2.01 20.50; Cl162 7.75 1.35 20.75; Cl163 10.27 2.77 21.73; Cl164 10.74 -0.06 20.16", "the path's end": "Zr24 10.83 3.72 17.89; Zr25 11.96 -0.64 18.04; Zr30 7.26 5.78 17.83; F110 13.94 -1.09 18.30; F116 12.75 0.72 16.36; F117 9.15 5.06 18.10; F118 11.51 5.42 17.08; F119 10.10 -0.28 17.25; F123 11.95 3.15 16.22; F124 12.04 -1.64 16.16; F132 9.39 3.03 16.50; F133 9.27 2.48 19.09; F143 11.19 4.52 19.56; Cl159 11.53 -2.97 18.61; Cl160 12.43 2.03 18.82; B161 8.65 2.32 20.32; Cl162 7.04 1.73 20.27; Cl163 9.53 2.76 21.71; Cl164 11.08 -0.34 20.23"}, "notes_on_the_results": {"doubts": ["What leaves is still bonded at the path's end (Zr24–F133), yet its leaving costs little or nothing. The surface's rearrangement afterwards probably hides that cost, so the desorption energy and the largest rise may be far too low.", "By the surface after the step, Zr25–Cl160 parted too. The equation doesn't show that, and the energies include it."]}, "run_times": ["search for low forms with the learned potential PET-MAD and D3(BJ), 3 runs (160 atoms): 1,837 to 2,234 s each on 16 vCPUs (AMD EPYC, Intel Xeon).", "r²SCAN+rVV10 relaxation, with the learned potential PET-MAD choosing the steps, 14 runs (160 to 164 atoms): 53 to 856 s each on 16 vCPUs (AMD EPYC, Intel Xeon).", "r²SCAN+rVV10 single point, with a search for lower electronic states, 20 runs (160 to 164 atoms): 111 to 464 s each on 16 vCPUs (AMD EPYC, Intel Xeon, Intel Xeon 6975P-C, Intel Xeon Platinum 8259CL).", "search for a molecule's low forms with the learned potential OrbMol-v2, 2 runs (4 atoms): 10 to 11 s each on 8 vCPUs (AMD EPYC).", "search for the step's paths with the learned potential PET-MAD and D3(BJ) (164 atoms): 8,140 s on 16 vCPUs (Intel Xeon).", "r²SCAN+rVV10 relaxation of a molecule in the DFT code, with the learned potential PET-MAD choosing the steps, 3 runs (4 atoms): 17 to 28 s each on 8 vCPUs (AMD EPYC).", "r²SCAN+rVV10 single point of a molecule in the DFT code, with a search for lower electronic states, 5 runs (4 atoms): 17 to 38 s each on 8 vCPUs (AMD EPYC).", "r²SCAN+rVV10 search for saddles and their ends in the DFT code, with the learned potential PET-MAD choosing the steps (164 atoms): 4,079 s on 16 vCPUs (Intel Xeon).", "rev-vdW-DF2 single point of a molecule in the DFT code, with a search for lower electronic states, 4 runs (4 atoms): 12 to 36 s each on 8 vCPUs (AMD EPYC).", "RPBE single point of a molecule in the DFT code, with a search for lower electronic states, 4 runs (4 atoms): 7 to 18 s each on 8 vCPUs (AMD EPYC).", "HSE06-D3(BJ) single point of a molecule in the DFT code, with a search for lower electronic states, 4 runs (4 atoms): 13 to 36 s each on 8 vCPUs (AMD EPYC).", "ωB97M-V single point of a molecule in the DFT code, with a search for lower electronic states, 4 runs (4 atoms): 33 to 93 s each on 8 vCPUs (AMD EPYC).", "rev-vdW-DF2 single point, with a search for lower electronic states, 5 runs (160 to 164 atoms): 52 to 130 s each on 16 vCPUs (AMD EPYC, AMD EPYC 9755).", "RPBE single point, with a search for lower electronic states, 5 runs (160 to 164 atoms): 42 to 105 s each on 16 vCPUs (AMD EPYC, AMD EPYC 9755).", "HSE06-D3(BJ) single point, with a search for lower electronic states, 2 runs (160 to 164 atoms): 21 to 23 s each on one H100.", "ωB97M-V single point, with a search for lower electronic states, 2 runs (160 to 164 atoms): 63 to 68 s each on one H100.", "rev-vdW-DF2 single points on 5 structures in the DFT code, with a search for lower electronic states (164 atoms): 843 s on 16 vCPUs (Intel Xeon).", "RPBE single points on 5 structures in the DFT code, with a search for lower electronic states (164 atoms): 517 s on 16 vCPUs (Intel Xeon).", "HSE06-D3(BJ) single points on 5 structures in the DFT code, with a search for lower electronic states (164 atoms): 108 s on one H100.", "ωB97M-V single points on 5 structures in the DFT code, with a search for lower electronic states (164 atoms): 308 s on one H100.", "r²SCAN+rVV10 force constants by finite differences in the DFT code, 7 runs (160 to 164 atoms): 326 to 983 s each on 16 vCPUs (AMD EPYC, AMD EPYC 9755, Intel Xeon, Intel Xeon 6975P-C).", "r²SCAN+rVV10 force constants by finite differences in the DFT code, 2 runs (4 atoms): 57 to 60 s each on 8 vCPUs (AMD EPYC).", "HSE06-D3(BJ) single point, with a search for lower electronic states, 3 runs (160 atoms): 21 to 23 s each on one H200.", "ωB97M-V single point, with a search for lower electronic states, 3 runs (160 atoms): 59 to 69 s each on one H200.", "r²SCAN+rVV10 relaxation of a molecule in the DFT code, with the learned potential OrbMol-v2 choosing the steps, 2 runs (4 atoms): 14 to 22 s each on 16 vCPUs (AMD EPYC)."]}